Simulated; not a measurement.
{"formula": "SrPu(BO3)2", "space_group": "R-3", "property": "electric field gradients and quadrupole couplings", "method": {"name": "r²SCAN+U (U = 1 eV on Pu)", "program": "dft", "known_error": "In our tests on 74 crystals, none a known magnet or with a U, 83 quadrupole couplings lay typically 10% from the measured ones, but small ones can be far off, and in four salts with nearly degenerate d orbitals Fe's Mössbauer splittings were mostly 1.6 to 3 times too large."}, "notes": ["The gradients are for atoms at rest. Vzz is the tensor's principal value of largest size. A coupling is the size of eQVzz/h, for the isotope's tabulated quadrupole moment Q (Stone, IAEA, INDC(NDS)-0833, 2021).", "Spin–orbit coupling is left out, which can move the gradients at and beside Pu. In our tests it moved some heavy elements' by next to nothing, and Bi's in Bi₂Se₃ by over half.", "The gradients are those of the magnetic state, whose order, uneven filling of the orbitals or slight distortion can give a site a gradient or an asymmetry that the structure's symmetry forbids. Where it makes a site's atoms differ, the largest is given. An NQR line leaves out the hyperfine field of that order, which would split it.", "The remaining notes are on the crystal's structure and ground state.", "r²SCAN+U can choose the wrong magnetic order, or give one to a crystal that really has none."], "caution": "Some of these results are doubtful; see the notes after them.", "values": {"sites": {"Sr": {"Vzz_1e21_V_per_m2": -4.34, "asymmetry": 0.0, "isotope": "87Sr", "quadrupole_coupling_size_MHz": 32.0, "highest_NQR_line_MHz": 5.34}, "Pu": {"Vzz_1e21_V_per_m2": null}, "B": {"Vzz_1e21_V_per_m2": 2.64, "asymmetry": 0.0, "Vzz_axis": "along c", "isotope": "11B", "quadrupole_coupling_size_MHz": 2.59, "highest_NQR_line_MHz": 1.3}, "O": {"Vzz_1e21_V_per_m2": 5.06, "asymmetry": 0.95, "isotope": "17O", "quadrupole_coupling_size_MHz": 3.13, "highest_NQR_line_MHz": 0.835}}}, "structure": {"cell": {"a": 5.09, "c": 17.736}, "sites": [["Sr", "3a", 0, 0, 0], ["Pu", "3b", 0, 0, 0.5], ["B", "6c", 0, 0, 0.2441], ["O", "18f", 0.0315, 0.2849, 0.2445]], "relaxed_in": "r²SCAN+U (U = 1 eV on Pu)", "starting_structure": "a calculated one from the Alexandria database"}, "ground_state": {"method": "r²SCAN+U", "program": "dft", "energy_above_hull_meV_per_atom": 51, "magnetic_order": "ferromagnetic", "kind_of_order_is_decided_in_this_method": false}, "notes_on_the_results": {"notes": ["In 10²¹ V/m², Vzz comes out as −48.2 (asymmetry 0.00) at Pu. That isn't given as a value, since the f shell may be partly filled, and this calculation can't be relied on for which of its orbitals are filled.", "By Löwdin's projections, B's p orbital along the axis of Vzz holds 0.52 electrons, and the two across it 0.64 each on average. These counts move charge from anions to cations, so they compare only between sites with like neighbours, and to about 0.03 electron. In our tests an imbalance of under 0.2 electron followed the gradient poorly.", "Where the asymmetry is near 1, Vzz's sign and axis say little.", "The remaining notes are on the crystal's structure and ground state.", "The ground state's moments on plutonium are the spins alone, without the orbital moments that spin–orbit coupling brings. The real moments on plutonium, and their order, may be quite different, or they may vanish.", "The magnetic order is undecided, since the lowest states are too close to rank with confidence.", "The electrons with a U may settle in several states, and this is the lowest that a search found in this cell."]}, "run_times": {"this_property": ["r²SCAN+U single point with electric field gradients (10 atoms, 400 k-points, spin-polarised): 23 s on 16 vCPUs (Intel Xeon).", "r²SCAN+U single point (10 atoms, 400 k-points, spin-polarised): 24 s on 16 vCPUs (Intel Xeon).", "Together these used 13 vCPU-minutes."]}}